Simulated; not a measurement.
{"formula": "Tl3CrBr6", "space_group": "P2_1/c", "property": "effective masses", "method": {"name": "r²SCAN+U+rVV10 without spin–orbit coupling or phonons, as the bare bands' conductivity masses, averaged over each edge's carriers at 300 K", "program": "The DFT code and BoltzTraP2 26.3.1", "known_error": "We have no test on magnets, whose masses depend strongly on the functional and the U."}, "notes": ["A carrier's mass is the harmonic mean over directions.", "The distance to the next band is the least at one k-point, among the states within 0.1 eV of the edge.", "A density-of-states mass is that of one band with both spins which would hold as many carriers.", "Spin–orbit coupling on its heavy atoms can change the masses markedly.", "Spin–orbit coupling splits a degenerate valence top, and can make the holes' density-of-states mass lighter.", "The moments are held in their order, which a real crystal may have lost at 300 K. Another order, even of nearly the same energy, can halve or double a heavy mass.", "These masses can depend strongly on the U, and with the same U two codes differed by a quarter in one of our tests. Real carriers in such a crystal may hop as small polarons, which are left out.", "Coordinates of k are in the reciprocal axes of the conventional cell.", "The remaining notes are on the crystal's structure and ground state.", "In our tests on five chlorides and bromides, the gap in r²SCAN with a U was up to 1.5 eV too narrow.", "r²SCAN+U+rVV10 can choose the wrong magnetic order, or give one to a crystal that really has none."], "caution": "The crystal's structure or ground state is in some doubt; see the notes after the results.", "structure": {"cell": {"a": 7.075, "b": 8.322, "c": 12.34, "beta": 120.2}, "sites": [["Tl", "2a", 0, 0, 0], ["Tl", "4e", 0.1981, 0.0908, 0.7515], ["Cr", "2d", 0.5, 0, 0.5], ["Br", "4e", 0.1615, 0.1495, 0.4633], ["Br", "4e", 0.295, 0.7353, 0.4364], ["Br", "4e", 0.4025, 0.0503, 0.2763]], "relaxed_in": "r²SCAN+U+rVV10 (U = 1 eV on Cr)", "starting_structure": "a calculated one from the Alexandria database"}, "values": {"electron_mass_mₑ": 1.6, "electron_masses_by_direction_mₑ": {"along b": 1.0, "at 5° from a": 1.6, "at 5° from the normal to the ab plane": 4.2}, "electron_density_of_states_mass_mₑ": 1.4, "effective_density_of_conduction_states_at_300_K_per_cm3": 4e+19, "conduction_bottom_at": "zone-boundary point k = (0.5, 0, 0)", "distance_to_the_next_conduction_band_of_its_spin_eV": 0.0, "distance_to_the_conduction_bottom_of_the_other_spin_eV": 1.33, "hole_mass_mₑ": 0.98, "hole_masses_by_direction_mₑ": {"along b": 0.63, "at 2° from the normal to the bc plane": 1.1, "at 2° from c": 1.7}, "hole_density_of_states_mass_mₑ": 1.4, "effective_density_of_valence_states_at_300_K_per_cm3": 4e+19, "valence_top_at": "zone-boundary point k = (0, 0.5, 0.5)", "distance_to_the_next_valence_band_of_its_spin_eV": 0.0, "distance_to_the_valence_top_of_the_other_spin_eV": 0.02}, "ground_state": {"method": "r²SCAN+U+rVV10", "program": "dft", "energy_above_hull_meV_per_atom": 27, "magnetic_order": "ferromagnetic", "kind_of_order_is_decided_in_this_method": false}, "notes_on_the_results": {"notes": ["Two bands of one spin meet at the valence top, to within 5 meV.", "The remaining notes are on the crystal's structure and ground state.", "Another structure of this formula, one built by analogy with a form of Rb₃CrBr₆, in space group R-3c, lies 7 meV per atom below the crystal.", "The magnetic order is undecided, since the lowest states are too close to rank with confidence. The spins lie 7.1 Å or more apart and hardly couple, so they would be paramagnetic at all but the lowest temperatures.", "The gap depends on the order: in r²SCAN+U+rVV10 and on the same k-points, another state, with opposed spins and no net moment, has a gap that is 0.16 eV wider."]}, "run_times": {"this_property": ["r²SCAN+U+rVV10 single point with band energies, 6 runs (20 atoms, 72 k-points, spin-polarised): from 50 s (bands at 32 k-points) to 3.7 min (bands at 320 k-points) on 16 vCPUs, summing to 11 min.", "BoltzTraP2, band interpolation and Boltzmann transport (20 atoms, 14 bands, 659 irreducible k-points): 16 s on 4 vCPUs (AMD EPYC).", "Together these used 2.9 vCPU-hours."]}}